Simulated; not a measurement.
{"formula": "GdRuIrSi2", "space_group": "I-4m2", "property": "magnetic ground state among collinear orders", "method": {"name": "r²SCAN", "program": "dft", "known_error": "On compounds whose moments are Gd's in our tests, it told rightly whether a magnet has a net moment or is an antiferromagnet in 74 of 88, and gave a net moment to 14 of the 68 antiferromagnets. Its competing phases and elements may have used any of our builds. Put on one zero, their energies agreed within 0.13 meV per atom in nine of ten, but about one magnetic run in fifty ended in another state."}, "notes": ["The moments are spins alone, and a site's is that within a sphere whose radius is about 0.4 of its atom's shortest bond.", "The values with spin–orbit coupling rest on a further run, with no atom moved and the spins started along c. All the others leave it out.", "r²SCAN can choose the wrong magnetic order in a metal."], "caution": "Some of these results are doubtful; see the notes after them.", "values": {"magnetic_order": "antiferromagnetic", "kind_of_order_is_decided_in_this_method": true, "net_moment_μB_per_formula_unit": 0.0, "site_moments_μB": {"Gd": [7.08, -7.08]}, "with_spin_orbit": {"sizes_of_spin_moments_μB": {"Gd": 7.05}}, "without_it_on_the_same_k_points": {"sizes_of_spin_moments_μB": {"Gd": 7.08}}, "list_of_orders": [{"order": "the ground state's order (spins opposed in half of the Gd–Gd pairs at 4.13 Å and half at 5.69 Å)", "energy_meV_per_magnetic_atom": -5.6}, {"order": "spins opposed in all of the Gd–Gd pairs at 4.13 Å and half at 5.69 Å", "energy_meV_per_magnetic_atom": -4.3}, {"order": "spins opposed in none of the Gd–Gd pairs at 4.13 Å and all at 5.69 Å", "energy_meV_per_magnetic_atom": -1.5}, {"order": "parallel spins", "energy_meV_per_magnetic_atom": 0}]}, "structure": {"cell": {"a": 4.126, "c": 9.769}, "sites": [["Gd", "2a", 0, 0, 0], ["Ru", "2c", 0, 0.5, 0.25], ["Ir", "2d", 0, 0.5, 0.75], ["Si", "4e", 0, 0, 0.3717]], "relaxed_in": "r²SCAN", "starting_structure": "a calculated one from the Open Quantum Materials Database"}, "ground_state": {"method": "r²SCAN", "program": "dft", "energy_above_hull_meV_per_atom": 0}, "notes_on_the_results": {"notes": ["By their coarse meshes of k-points, the list's energies can be several meV off.", "Spins are opposed in half of the Gd–Gd pairs at 4.13 Å and in half at 5.69 Å. The spins form alternating (101) layers, 3.8 Å apart.", "This is the lowest state found from four collinear starts. The list's distances and energies, per Gd, are from rougher runs with fewer k-points, on the structure relaxed from parallel spins. With the two compared states relaxed and with the full k-points, this state lies 5.0 meV per Gd below parallel spins."]}}